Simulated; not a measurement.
{"series": "SiBr4* → SiBr3* + Br* on Mo₃Si(110)", "what_changes": "the layer that covers the face", "about": "These values are gathered from the members' own records, and the series may have further members that aren't given here. A pair of members is compared in the methods that have both. The methods disagree on it if two put it in opposite orders, each by more than any stated margin, and it's otherwise too close to tell if one is within that margin. Signs are counted likewise. A percentage is null where the mean size is within the margin. Agreement between methods doesn't show that they're right.", "quantities": [{"quantity": "the top above the free molecule, in eV", "methods_and_checks": ["Plane-wave PAW DFT. rev-vdW-DF2 made the structures and vibrations, from starts that learned potentials proposed, and r²SCAN+rVV10, optB88-vdW and RPBE are single points on those structures. optB88-vdW is close kin to rev-vdW-DF2, so their agreement shows little. RPBE has no dispersion, so it binds large fragments too weakly, to the slab and to each other. A star marks what is adsorbed. Energies are electronic, with no zero-point energy unless they say so. PET-MAD ran with D3 dispersion. A covered cell keeps its whole layer, and no barrier to getting through that is counted. Against 15 barriers of small molecules on Ru, Rh, Ir and NiAl, derived from measurements (three are those of functionals that match molecular beams, one of them RPBE), the mean absolute error was 0.41 eV (46% of the mean size) in rev-vdW-DF2, 0.50 (55%) in r²SCAN+rVV10, 0.35 (39%) in optB88-vdW and 0.16 (18%) in RPBE. On average rev-vdW-DF2 put the 7 from the gas 0.56 eV (77%) too low, the 5 splittings on the surface 0.29 eV (31%) too low and the 3 recombinations 0.28 eV (22%) too high. In rev-vdW-DF2, 29 differences between them of over 0.2 eV (0.87 on average) were 58% off, and 86% had the right sign. So rev-vdW-DF2 missed our pass mark (0.2 eV and 25%, with differences under 50% off and 85% right in sign). RPBE met it. Trends between faces are barely tested. No measured case had a halogen, a precursor or a large ligand, or was on Mo or a silicide. That check is of clean faces. Among spectators only two values were checked, water's binding among O on Ru and CO's barrier to burning among O on Rh (with 0.44 of a layer, against the measured 0.5), and the mean absolute error was 0.18 eV (20% of the mean size) in rev-vdW-DF2, 0.33 (37%) in r²SCAN+rVV10, 0.18 (21%) in optB88-vdW and 0.27 (30%) in RPBE. These are too few for a pass."], "members": [{"member": "none", "note": "The reactants are still whole on both sides of this saddle, so it only changes how they're bound.", "rev-vdW-DF2": -0.57, "r²SCAN+rVV10": -0.47, "optB88-vdW": -0.62, "RPBE": 0.62}, {"member": "Si*, 16 in the cell, or 11.8 a nm²", "note": "The saddle's mode hardly changes the reacting Si–Br distance, so it's mainly another motion, such as a turn, a slide or an approach to the slab. Its own record lists doubts.", "rev-vdW-DF2": -0.2, "r²SCAN+rVV10": -0.11, "optB88-vdW": -0.27, "RPBE": 0.77}], "agreement": {"margin": 0.05, "all methods but RPBE": {"on_each_member's_sign": {"agree": 2, "disagree": 0}, "on_each_pair's_order": {"agree": 1, "disagree": 0}}, "all methods": {"on_each_member's_sign": {"agree": 0, "disagree": 2}, "on_each_pair's_order": {"agree": 1, "disagree": 0}}, "r²SCAN+rVV10 against rev-vdW-DF2": {"on_each_member's_sign": {"agree": 2, "disagree": 0}, "on_each_pair's_order": {"agree": 1, "disagree": 0}, "mean_difference": 0.095, "mean_absolute_difference_as_percent_of_the_mean_size": 24.7, "mean_absolute_difference_in_changes_between_members_as_percent_of_their_mean_size": 2.7}, "optB88-vdW against rev-vdW-DF2": {"on_each_member's_sign": {"agree": 2, "disagree": 0}, "on_each_pair's_order": {"agree": 1, "disagree": 0}, "mean_difference": -0.06, "mean_absolute_difference_as_percent_of_the_mean_size": 15.6, "mean_absolute_difference_in_changes_between_members_as_percent_of_their_mean_size": 5.4}, "RPBE against rev-vdW-DF2": {"on_each_member's_sign": {"agree": 0, "disagree": 2}, "on_each_pair's_order": {"agree": 1, "disagree": 0}, "mean_difference": 1.08, "mean_absolute_difference_as_percent_of_the_mean_size": 280.5, "mean_absolute_difference_in_changes_between_members_as_percent_of_their_mean_size": 59.5}}}]}